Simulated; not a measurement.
{"formula": "Tl3Fe2S4", "space_group": "Pnma", "property": "altermagnetism and spin splitting", "method": {"name": "r²SCAN", "program": "dft", "known_error": "Its classing of a given order agreed with a second analysis for all 137 antiferromagnets in our tests, so it is as sure as the calculated order and structure."}, "notes": ["The values leave out spin–orbit coupling.", "The remaining notes are on the crystal's structure and ground state.", "r²SCAN can choose the wrong magnetic order, or give one to a crystal that really has none."], "caution": "The crystal's structure or ground state is in some doubt; see the notes after the results.", "structure": {"cell": {"a": 7.501, "b": 10.728, "c": 11.252}, "sites": [["Tl", "4c", 0.0948, 0.25, 0.2235], ["Tl", "8d", 0.0376, 0.0799, 0.8627], ["Fe", "8d", 0.0314, 0.1269, 0.5306], ["S", "4c", 0.2655, 0.25, 0.4693], ["S", "4c", 0.3747, 0.25, 0.8349], ["S", "8d", 0.1332, 0.5504, 0.6209]], "relaxed_in": "r²SCAN", "starting_structure": "a measured one from the Crystallography Open Database"}, "values": {"is_altermagnet": false, "largest_spin_moment_within_a_sphere_μB": 3.32, "best_other_order_less_best_altermagnet_meV_per_magnetic_atom": -5.1}, "ground_state": {"method": "r²SCAN", "program": "dft", "energy_above_hull_meV_per_atom": 0, "magnetic_order": "antiferromagnetic"}, "notes_on_the_results": {"notes": ["In the calculated order, spins are parallel out to 2.64 Å, and opposed in all of the Fe–Fe pairs at 2.85 Å. The real crystal's pattern can be another.", "It isn't an altermagnet, since an inversion takes one spin's atoms to the other's, which makes the two spins' bands the same at every k-point. Of the orders that were searched, the best altermagnet lies 5.1 meV per Fe higher.", "The remaining notes are on the crystal's structure and ground state.", "Without a U, the gap in r²SCAN of a compound with moments on an open d shell can be several times too narrow."]}}